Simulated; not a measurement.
{"formula": "Sr3Cu2O7", "space_group": "I4/mmm", "property": "orbital make-up of the electronic states", "method": {"name": "r²SCAN, with Löwdin's projections of the states", "program": "our DFT code", "known_error": "In our tests on 61 crystals, our DFT code and VASP agreed within 0.05 eV on a centre and 1 point on a share nine times in ten, but another choice of orbitals often changes a share by 10 to 60% of itself, and typically moves a centre by 0.1 eV, or by 0.3 for an early metal's d and 0.7 for a metal's p."}, "notes": ["Our DFT code projects the states on free atoms' orbitals, made orthogonal by Löwdin's method, and our own script averages over energy, so counts and shares are approximate.", "A shell's centre is the mean energy of the middle 80% of its filled states, over all its element's atoms, and its marks are the means around their 10% and 90% points. Its count includes its share of the bonds, so a formally empty shell has one too.", "What a shell has below the lowest energy that is counted, as in the 2s bands of N, O and F, is left out, so its count can be short.", "Energies are from the Fermi level, and states are counted down to −12 eV. A shell may have gaps between its marks, so its centre is a mean and needn't be a level. Weight in a distant band can pull a mark far out, and the centre too.", "Densities of states are of both spins, and are converged to about 5%, except beside narrow peaks and in dips. Those at the Fermi level are averaged over about 0.1 eV, so beside a steep edge they take in its tail.", "The rest of the states lies in shells that aren't named, such as most elements' outer s, or in no orbital, as between the atoms. Most metals' empty p shells aren't projected on, so their neighbours' counts and shares take in part of that weight.", "The empty d shell of Sr is projected on for the shares, and not for the counts.", "The d shell of Sr is wide enough to take in part of the neighbours' states, so its weight at the Fermi level can be too high.", "The remaining notes are on the crystal's structure and ground state.", "Without a U, r²SCAN can turn an insulating oxide or halide with moments into a metal.", "r²SCAN can give a metal moments that are too large, or that the real one lacks, and can choose the wrong order."], "caution": "The crystal's structure or ground state is in some doubt; see the notes after the results.", "values": {"filled_shells": {"Cu 3d": {"electrons_per_atom": 8.8, "centre_eV": -3.75, "lower_mark_eV": -5.3, "upper_mark_eV": -1.2}, "O 2p": {"electrons_per_atom": 5.1, "centre_eV": -1.97, "lower_mark_eV": -5.0, "upper_mark_eV": -0.4}}, "states_at_the_fermi_level_per_eV_per_atom": 0.37, "mean_states_per_eV_per_atom_in_ranges_from_the_fermi_level": {"−1.5 to 0 eV": 1.3, "−0.3 to 0 eV": 0.64, "0 to 0.3 eV": 0.25, "0 to 1.5 eV": 0.23}, "shares_at_the_fermi_level_percent": {"O 2p": 85, "Cu 3d": 10, "Sr 4d": 2, "the rest": 2}, "states_at_the_fermi_level_per_eV_per_atom_of_its_element": {"Sr 4d": 0.025, "Cu 3d": 0.23, "O 2p": 0.54}}, "structure": {"cell": {"a": 3.853, "c": 19.786}, "sites": [["Sr", "2a", 0, 0, 0], ["Sr", "4e", 0, 0, 0.1809], ["Cu", "4e", 0, 0, 0.4027], ["O", "2b", 0, 0, 0.5], ["O", "4e", 0, 0, 0.3071], ["O", "8g", 0, 0.5, 0.0949]], "relaxed_in": "r²SCAN", "starting_structure": "a calculated one from the Alexandria database"}, "ground_state": {"method": "r²SCAN", "program": "our DFT code", "energy_above_hull_meV_per_atom": 75, "magnetic_order": "ferromagnetic", "kind_of_order_is_decided_in_this_method": false}, "notes_on_the_results": {"notes": ["Within 1.5 eV of the Fermi level the density of states, per eV and atom and averaged over about 0.1 eV, is highest (2.05) at −1.30 eV. It stays above half of that from −1.68 to −0.38 eV, which reaches beyond those 1.5 eV. Within 1.5 eV of the Fermi level it is lowest (0.16) at +1.40 eV.", "The remaining notes are on the crystal's structure and ground state.", "The magnetic order is undecided, since the lowest states are too close to rank with confidence."]}, "run_times": {"this_property": ["Our DFT code, r²SCAN single point with density of states, 4 runs (12 atoms, 17×17×17 k-mesh for the density of states, spin-polarised): from 61 s (9×9×9 k-mesh) to 2.4 min (14×14×14 k-mesh) on 16 vCPUs (AMD EPYC), summing to 6.9 min.", "Of these, the runs added for the analysis of the shells (methods run: r²SCAN) used 55 vCPU-minutes.", "Of these, the runs added for the analysis of the Fermi level (methods run: r²SCAN) used 56 vCPU-minutes.", "A calculation may also rest on runs that weren't added for it."]}}